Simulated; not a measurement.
{"formula": "Y5Ag2Bi", "space_group": "I4/mcm", "property": "Bader charges", "method": {"name": "r²SCAN, with Bader's analysis of the density", "program": "our DFT code", "known_error": "In our tests on over 100 crystals, our DFT code's and VASP's mean charges of an element differed by 0.01 e in the median, and by about 0.3 e at most, in perchlorates, where our DFT code's match a calculation with all the electrons."}, "notes": ["Sites are numbered by element in the order of the structure's list, and are given only where an element's atoms differ by 0.05 e or more.", "A Bader charge is not an oxidation state: in a salt it's usually smaller, and in an alloy it also counts how the atoms share the space.", "Our own script averages the atoms' charges, and gives any maximum of the density on a bond between two like atoms of a non-metal or metalloid to those atoms.", "Electrons between the atoms, as in an electride, count as an atom's unless the density has a maximum there.", "The values leave out spin–orbit coupling."], "values": {"mean_charges_e": {"Y": 1.36, "Ag": -2.16, "Bi": -2.14}, "charges_of_unlike_sites_e": {"Y1": 1.47, "Y2": 1.33}, "mean_basin_volumes_Å3": {"Y": 20.1, "Ag": 35.1, "Bi": 45.7}, "electrons_outside_the_atoms_per_formula_unit": 0.33}, "structure": {"cell": {"a": 8.164, "c": 13.193}, "sites": [["Y", "4c", 0, 0, 0], ["Y", "16l", 0.1539, 0.6539, 0.1446], ["Ag", "8h", 0.365, 0.865, 0], ["Bi", "4a", 0, 0, 0.25]], "relaxed_in": "r²SCAN", "starting_structure": "a calculated one from the Alexandria database"}, "ground_state": {"method": "r²SCAN", "program": "our DFT code", "energy_above_hull_meV_per_atom": 10, "magnetic_order": "none"}, "notes_on_the_results": {"notes": ["The density has maxima away from the nuclei, whose 0.33 electrons per formula unit belong to no atom."]}, "run_times": {"this_property": ["Our DFT code, r²SCAN single point with Bader charges (16 atoms, 200 k-points): 59 s on 4 vCPUs (AMD EPYC)."]}}